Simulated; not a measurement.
{"formula": "CsGdP4O12", "space_group": "P2_1/c", "property": "band gap", "method": {"name": "HSE06, without phonons or spin–orbit coupling", "program": "dft", "known_error": "In our tests on 19 crystals other than halides to which it gave over 6 eV, HSE06 missed the measured gap, mostly an edge of absorption, by 0.65 eV on average, and was usually too narrow."}, "notes": ["HSE06 with spin–orbit coupling isn't set up here for magnets.", "Coordinates of k are in the reciprocal axes of the conventional cell.", "The remaining notes are on the crystal's structure and ground state.", "r²SCAN can choose the wrong magnetic order, or give one to a crystal that really has none."], "caution": "The crystal's structure or ground state is in some doubt; see the notes after the results.", "values": {"band_gap_eV": 7.57, "gap_type": "direct", "valence_top_at": "Γ", "conduction_bottom_at": "Γ", "least_direct_gap_eV": 7.57, "band_gap_with_spin_orbit_eV": null}, "structure": {"cell": {"a": 10.361, "b": 8.957, "c": 12.936, "beta": 123.73}, "sites": [["Cs", "4e", 0.222, 0.0635, 0.0407], ["Gd", "4e", 0.3167, 0.7266, 0.8189], ["P", "4e", 0.0311, 0.0279, 0.2862], ["P", "4e", 0.1994, 0.6071, 0.0266], ["P", "4e", 0.3273, 0.174, 0.3676], ["P", "4e", 0.3876, 0.0926, 0.7422], ["O", "4e", 0.0426, 0.5434, 0.9055], ["O", "4e", 0.0775, 0.583, 0.7263], ["O", "4e", 0.125, 0.5963, 0.2937], ["O", "4e", 0.1599, 0.1581, 0.3478], ["O", "4e", 0.1618, 0.7095, 0.0971], ["O", "4e", 0.2678, 0.0485, 0.5998], ["O", "4e", 0.2797, 0.207, 0.7582], ["O", "4e", 0.2985, 0.665, 0.9856], ["O", "4e", 0.3721, 0.0324, 0.3355], ["O", "4e", 0.4232, 0.5396, 0.3235], ["O", "4e", 0.4305, 0.2454, 0.4909], ["O", "4e", 0.4816, 0.6778, 0.7455]], "relaxed_in": "r²SCAN", "starting_structure": "a measured one from the Crystallography Open Database"}, "ground_state": {"method": "r²SCAN", "program": "dft", "energy_above_hull_meV_per_atom": 0, "band_gap_eV": 5.31, "magnetic_order": "ferromagnetic", "kind_of_order_is_decided_in_this_method": false}, "notes_on_the_results": {"notes": ["Both edges belong to the majority spin.", "The valence bands are as high at a point near k = (0.13, 0, 0.23), to within 0.01 eV.", "The remaining notes are on the crystal's structure and ground state.", "The magnetic order is undecided, since the lowest states are too close to rank with confidence."]}, "run_times": {"this_property": ["HSE06 single point with band energies (72 atoms, 6 k-points, bands at 8 k-points, spin-polarised): 2.8 min on 32 vCPUs (Intel Xeon)."]}}